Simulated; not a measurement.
{"material": "amorphous Al₅₉Si₄₁ oxynitride with 39% N", "family": "silicate, aluminate and oxynitride glasses", "design": {"Al": 59, "Mg": 0, "Sr": 0, "La": 0, "Y": 0, "Sc": 0, "Ta": 0, "Ti": 0, "nitrogen": 39}, "nominal_atomic_percent": {"Al": 24.31, "Si": 16.89, "O": 35.86, "N": 22.93}, "method": "A learned potential (a NEP fitted to r²SCAN) cooled 16 melts of about 398 atoms from 3727 K at 7 K/ps in LAMMPS. Anions were kept from pairing in the melts, and any percentage of N in the name is of the anions. The densities and neighbours are the potential's, at 300 K, over the 16 that stayed amorphous. The mean coordination counts the anions around a cation, which lie within 2.4 Å of Al and 2.1 Å of Si, or 0.1 Å more for nitrogen. The neighbours are counted in the same way. The rest are means over small cells, which the potential quenched faster. r²SCAN in the DFT code relaxed the atoms without spin, in a cell whose volume the potential had set, and HSE06 was run on the result. A gap lies between a cell's highest filled and lowest empty levels at Γ, so tail and defect states count. The formation energy is from the elements' crystals and O₂ and N₂ molecules, with no correction. The quench is many orders of magnitude faster than any real melt's, and the glass has no hydrogen or pores, so a deposited film may be denser or lighter. This composition may crystallise, unmix or lose nitrogen when it is really melted.", "check_against_measurements": {"summary": "This method's density was compared with 56 measurements on bulk silicate, aluminate and oxynitride glasses, of which 23 were new after the potential's last refit. It was 4% low on average and 11% low at worst, in the only glass with Ta, and a change between two glasses was off by 3.7% (root mean square). Only one glass had Ti, and every one with nitrogen also had Mg, Sr, Sc, Y or La. The number density is the same quantity over the known mean mass, so it has the same errors. No deposited film was compared, and nor was any gap, formation energy or coordination number.", "properties": {"density": {"bar": "met", "least_change_taken_as_resolved": "8%"}, "number density": {"bar": "met", "least_change_taken_as_resolved": "8%"}}}, "density_g_per_cm3": {"mean": 2.868, "standard_error": 0.012}, "atoms_per_nm3": {"mean": 85.276, "standard_error": 0.353}, "mean_coordination": {"mean": 4.164, "standard_error": 0.012}, "formation_energy_ev_per_atom": {"mean": -2.226, "standard_error": 0.016}, "r2scan_gap_ev": {"mean": 3.092, "standard_error": 0.114}, "hse06_gap_ev": {"mean": 3.993, "standard_error": 0.117}, "each_glass_density_g_per_cm3": [2.818, 2.873, 2.959, 2.938, 2.888, 2.858, 2.819, 2.888, 2.906, 2.866, 2.841, 2.862, 2.817, 2.852, 2.784, 2.919], "neighbours": {"Al": {"O": {"number": 2.728, "distance_angstrom": 1.836}, "N": {"number": 1.548, "distance_angstrom": 1.903}}, "Si": {"O": {"number": 1.762, "distance_angstrom": 1.663}, "N": {"number": 2.241, "distance_angstrom": 1.728}}}, "small_cells": {"asked": 6, "relaxed": 6, "with_hse06": 6, "whose_relaxation_ended_early": 0, "with_crystalline_order": 0}, "run_times": ["a learned potential's quench at 7 K/ps in LAMMPS, 4 melts to a run, 4 runs (398 atoms): 4,699 to 4,838 s each on 4 vCPUs (AMD EPYC).", "a learned potential's quench of 6 small cells in LAMMPS (80 atoms): 304 s on 4 vCPUs (AMD EPYC).", "r²SCAN relaxation, 6 runs (78 to 80 atoms): 16 to 49 s each on 16 vCPUs (AMD EPYC, Intel Xeon).", "r²SCAN single point, 6 runs (78 to 80 atoms): 6 to 10 s each on 16 vCPUs (AMD EPYC, Intel Xeon).", "HSE06 single point, 6 runs (78 to 80 atoms): 19 to 32 s each on 16 vCPUs (AMD EPYC, Intel Xeon)."]}